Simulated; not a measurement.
{"formula": "K4Cu3MgF12", "space_group": "Cmmm", "property": "magnetic ground state among collinear orders", "method": {"name": "r²SCAN", "program": "dft", "known_error": "On oxides and halides that come out as metals without a U in our tests, it told rightly whether a magnet has a net moment or is an antiferromagnet in 25 of 44, and gave moments to 32 of 38 that have no magnetic order. Its competing phases and elements may have used any of our builds. Put on one zero, their energies agreed within 0.13 meV per atom in nine of ten, but about one magnetic run in fifty ended in another state."}, "notes": ["The moments are spins alone, and a site's is that within a sphere whose radius is about 0.4 of its atom's shortest bond.", "A label such as Cu1 counts that element's sites, in the structure's order.", "Without a U, r²SCAN can turn an insulating oxide or halide with moments into a metal.", "r²SCAN can give a metal moments that are too large, or that the real one lacks, and can choose the wrong order."], "caution": "Some of these results are doubtful; see the notes after them.", "structure": {"cell": {"a": 7.99, "b": 16.029, "c": 4.018}, "sites": [["K", "8p", 0.2457, 0.3732, 0], ["Cu", "2c", 0.5, 0, 0.5], ["Cu", "4j", 0, 0.2477, 0.5], ["Mg", "2d", 0, 0, 0.5], ["F", "2a", 0, 0, 0], ["F", "2b", 0.5, 0, 0], ["F", "4f", 0.25, 0.25, 0.5], ["F", "4h", 0.2521, 0, 0.5], ["F", "4i", 0, 0.2471, 0], ["F", "4j", 0, 0.1236, 0.5], ["F", "4j", 0, 0.3693, 0.5]], "relaxed_in": "r²SCAN", "starting_structure": "a calculated one from the Materials Project"}, "values": {"magnetic_order": "ferromagnetic", "kind_of_order_is_decided_in_this_method": true, "net_moment_μB_per_formula_unit": 3.0, "magnetisation_T": 0.14, "site_moments_μB": {"Cu1": 0.73, "Cu2": 0.79, "F2": 0.07, "F3": 0.08, "F4": 0.04, "F5": 0.08, "F6": 0.04, "F7": 0.08}, "spin_polarisation_at_fermi_level_percent": -100, "whole_band_gap_of_the_insulating_spin_eV": 4.58, "list_of_orders": [{"order": "parallel spins", "energy_meV_per_magnetic_atom": 0}, {"order": "spins opposed in half of the Cu2–Cu2 pairs at 4.00 Å, none of the Cu1–Cu1 pairs at 4.02 Å, none of the Cu2–Cu2 pairs at 4.02 Å and none of the Cu1–Cu2 pairs at 4.04 Å", "energy_meV_per_magnetic_atom": 10.5}, {"order": "spins opposed in none of the Cu2–Cu2 pairs at 4.00 Å, none of the Cu1–Cu1 pairs at 4.02 Å, none of the Cu2–Cu2 pairs at 4.02 Å and half of the Cu1–Cu2 pairs at 4.04 Å", "energy_meV_per_magnetic_atom": 13.2}, {"order": "spins opposed in all of the Cu2–Cu2 pairs at 4.00 Å, all of the Cu1–Cu1 pairs at 4.02 Å, all of the Cu2–Cu2 pairs at 4.02 Å and all of the Cu1–Cu2 pairs at 4.04 Å", "energy_meV_per_magnetic_atom": 109}]}, "ground_state": {"method": "r²SCAN", "program": "dft", "energy_above_hull_meV_per_atom": 21}, "notes_on_the_results": {"notes": ["By their coarse meshes of k-points, the list's energies can be several meV off.", "The polarisation is averaged over about 0.1 eV, and is negative since it favours the minority spin.", "Learned potentials relaxed some other structures of this formula and put them higher, and DFT didn't calculate them, so one may still be lower.", "The pairs that F bridges at over 140° are Cu–F–Cu at 4.00 to 4.04 Å (179 to 180°).", "This is the lowest state found from 15 collinear starts. The list's distances and energies, per Cu, are from rougher runs with fewer k-points, on the structure relaxed from parallel spins. With the two compared states relaxed and with the full k-points, the best other state lies 9.9 meV per Cu higher. The list leaves out further states, from +33 up.", "The ground state's Fermi level lies about 0.9 eV below a gap of about 3.1 eV, with 3 holes between them for every 20 atoms. It is a half-metal, with its gap in the majority spin."]}}